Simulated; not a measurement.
{"formula": "ScRhPdGa", "space_group": "I-4m2", "property": "orbital make-up of the electronic states", "method": {"name": "r²SCAN, with Löwdin's projections of the states", "program": "our DFT code", "known_error": "In our tests on 61 crystals, our DFT code and VASP agreed within 0.05 eV on a centre and 1 point on a share nine times in ten, but another choice of orbitals often changes a share by 10 to 60% of itself, and typically moves a centre by 0.1 eV, or by 0.3 for an early metal's d and 0.7 for a metal's p."}, "notes": ["Our DFT code projects the states on free atoms' orbitals, made orthogonal by Löwdin's method, and our own script averages over energy, so counts and shares are approximate.", "A shell's centre is the mean energy of the middle 80% of its filled states, over all its element's atoms, and its marks are the means around their 10% and 90% points. Its count includes its share of the bonds, so a formally empty shell has one too.", "Energies are from the Fermi level, and states are counted down to −12 eV, or −17 for Sc 3d, Ga 4s and Ga 4p. A shell may have gaps between its marks, so its centre is a mean and needn't be a level. Weight in a distant band can pull a mark far out, and the centre too.", "Densities of states are of both spins, and are converged to about 5%, except beside narrow peaks and in dips. Those at the Fermi level are averaged over about 0.1 eV, so beside a steep edge they take in its tail.", "The rest of the states lies in shells that aren't named, such as most elements' outer s, or in no orbital, as between the atoms. Most metals' empty p shells aren't projected on, so their neighbours' counts and shares take in part of that weight.", "The d shell of Sc is wide enough to take in part of the neighbours' states, so its weight in the filled states and at the Fermi level can be too high."], "values": {"filled_shells": {"Sc 3d": {"electrons_per_atom": 1.8, "centre_eV": -2.88, "lower_mark_eV": -5.9, "upper_mark_eV": -0.5}, "Rh 4d": {"electrons_per_atom": 8.4, "centre_eV": -2.72, "lower_mark_eV": -4.6, "upper_mark_eV": -1.6}, "Pd 4d": {"electrons_per_atom": 9.2, "centre_eV": -3.95, "lower_mark_eV": -5.1, "upper_mark_eV": -2.3}, "Ga 4s": {"electrons_per_atom": 1.2, "centre_eV": -7.16, "lower_mark_eV": -8.6, "upper_mark_eV": -1.9}, "Ga 4p": {"electrons_per_atom": 2.3, "centre_eV": -3.49, "lower_mark_eV": -5.5, "upper_mark_eV": -0.7}}, "states_at_the_fermi_level_per_eV_per_atom": 0.29, "mean_states_per_eV_per_atom_in_ranges_from_the_fermi_level": {"−1.5 to 0 eV": 0.37, "−0.3 to 0 eV": 0.27, "0 to 0.3 eV": 0.36, "0 to 1.5 eV": 0.52}, "shares_at_the_fermi_level_percent": {"Sc 3d": 33, "Ga 4p": 28, "Rh 4d": 18, "Pd 4d": 9, "Ga 4s": 2, "the rest": 10}, "states_at_the_fermi_level_per_eV_per_atom_of_its_element": {"Sc 3d": 0.38, "Rh 4d": 0.21, "Pd 4d": 0.11, "Ga 4s": 0.02, "Ga 4p": 0.33}}, "structure": {"cell": {"a": 4.189, "c": 6.98}, "sites": [["Sc", "2a", 0, 0, 0], ["Rh", "2c", 0, 0.5, 0.25], ["Pd", "2d", 0, 0.5, 0.75], ["Ga", "2b", 0, 0, 0.5]], "relaxed_in": "r²SCAN", "starting_structure": "a calculated one from the Alexandria database"}, "ground_state": {"method": "r²SCAN", "program": "our DFT code", "energy_above_hull_meV_per_atom": 30, "magnetic_order": "none"}, "notes_on_the_results": {"notes": ["Within 1.5 eV of the Fermi level the density of states, per eV and atom and averaged over about 0.1 eV, is highest (0.83) at +0.60 eV. It stays above half of that from +0.23 to +1.33 eV. Within 1.5 eV of the Fermi level it is lowest (0.26) at the upper end of that range."]}, "run_times": {"this_property": ["Our DFT code, r²SCAN single point with density of states (4 atoms, 10×10×10 k-mesh, 19×19×19 k-mesh for the density of states): 39 s on 4 vCPUs (AMD EPYC)."]}}